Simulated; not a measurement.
{"formula": "HoOF", "space_group": "R-3m", "property": "electric field gradients and quadrupole couplings", "method": {"name": "r²SCAN", "program": "our DFT code", "known_error": "In our tests on 74 crystals, 83 quadrupole couplings of various elements lay typically 10% from the measured ones, and within 25% four times in five, though small ones can be far off."}, "notes": ["The gradients are for atoms at rest. Vzz is the tensor's principal value of largest size. A coupling is the size of eQVzz/h, for the isotope's tabulated quadrupole moment Q (Stone, IAEA, INDC(NDS)-0833, 2021).", "Any hyperfine field from the 4f moments of Ho is left out.", "The remaining notes are on the crystal's structure and ground state.", "Ho is calculated as trivalent, with its 4f electrons held in the core, so their moment and levels are left out. Its PAW file is pslibrary's, regenerated with an added f projector that was set by agreement with VASP.", "The gap in r²SCAN is usually too narrow, but the 4f levels that are left out, above all Pr's and Tb's, can really lie inside a wide gap, and make the real one narrower still."], "caution": "The crystal's structure or ground state is in some doubt; see the notes after the results.", "values": {"sites": {"Ho": {"Vzz_1e21_V_per_m2": null}, "O": {"Vzz_1e21_V_per_m2": -0.53, "asymmetry": 0.0, "Vzz_axis": "along c (towards a neighbouring Ho)", "isotope": "17O", "quadrupole_coupling_size_MHz": 0.331, "highest_NQR_line_MHz": 0.099}, "F": {"Vzz_1e21_V_per_m2": 1.07, "asymmetry": 0.0}}}, "structure": {"cell": {"a": 3.765, "c": 18.729}, "sites": [["Ho", "6c", 0, 0, 0.2416], ["O", "6c", 0, 0, 0.1212], ["F", "6c", 0, 0, 0.3695]], "relaxed_in": "r²SCAN", "starting_structure": "a calculated one from the Materials Project"}, "ground_state": {"method": "r²SCAN", "program": "our DFT code", "energy_above_hull_meV_per_atom": 0, "magnetic_order_without_4f_moments": "none"}, "notes_on_the_results": {"notes": ["In 10²¹ V/m², Vzz comes out as +3.15 (asymmetry 0.00) at Ho. That isn't given as a value, since the 4f electrons are frozen as a round shell, which leaves out their own gradient.", "By Löwdin's projections, O's p orbital along the axis of Vzz holds 1.68 electrons, and the two across it 1.66 each on average. These counts move charge from anions to cations, so they compare only between sites with like neighbours, and to about 0.03 electron. In our tests an imbalance of under 0.2 electron followed the gradient poorly.", "The remaining notes are on the crystal's structure and ground state.", "Only estimates put some other structures of this formula higher, so one may still be lower. They rest on stored DFT results in VASP's r²SCAN, shifted by a fit to the scale of our DFT code's r²SCAN. Only the shift depends on structures that a learned potential relaxed."]}, "run_times": {"this_property": ["Our DFT code, r²SCAN single point with electric field gradients (6 atoms, 500 k-points): 5 s on 4 vCPUs (AMD EPYC).", "Our DFT code, r²SCAN single point (6 atoms, 500 k-points): 6 s on 4 vCPUs (AMD EPYC).", "Together these used 44 vCPU-seconds."]}}